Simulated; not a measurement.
{"material": "amorphous SiO₂/largely crystalline HfO₂ with an oxide layer of Gd, at 3.6×10¹⁴ cations/cm²", "family": "thinner and thicker dipole layers between amorphous silica and largely crystalline hafnia", "design": {"dopant": "Gd", "codopant": null, "share": 50, "cations": 4}, "added_cations_1e14_per_cm2": {"Gd": 3.63}, "method": "Learned potentials made this structure. NEP89 quenched the two films, and PET-MAD relaxed them, and then, with every mass set to 25 u, melted the middle of the stack at 5000 K, held it at 3200 K for 4.5 ps, cooled it to 1400 K in 9 ps and then to 100 K, and relaxed it. r²SCAN in VASP at 420 eV (PAW, Γ point, dipole correction) then relaxed it for up to 12 steps, towards 0.12 eV/Å. Atoms tagged 0 stayed where the potentials put them, and those tagged 2 moved as one body. A threshold shift is the vacuum step of a blank, which is the same stack with a layer of HfO₂, less this stack's. The learned potential is poor for open 4f shells, so it melted Y in place of Gd, and only the DFT relaxation tells the two apart. There Gd is trivalent, with its 4f electrons held in the core, so their levels are left out of the gap. Our DFT code has no PAW file of Eu, Gd or Yb with 4f in the core, so VASP calculated these cells. The undoped ones are our DFT code's. The blank's layer has as many cations as this one. What HSE06 adds to the blank is taken from a blank with eight. No cell was tested for whether bonds still join the silica to the hafnia.", "check_against_measurements": "At this dose the method failed its check. With La, Al and Y, mean shifts from the blank were 0.165 V off, where predicting no shift gives 0.166, though the three came out in the measured order. From the stack with no layer, which wasn't the check's zero, they were 0.05 V off. The measured values were interpolated or scaled from other doses, and the other elements and quantities are unchecked at this one. Measured with Gd alone, in other stacks: about −0.35 V from a cap of unknown dose, though +0.11 V without the gate's silicon overlayer (Caraveo-Frescas et al., Applied Physics Letters, 2012).", "limits": "There is no silicon channel, gate metal or fixed charge, and the layer was put at the interface by hand. The potentials have no explicit long-range electrostatics. PET-MAD's energies favour large dipoles more than r²SCAN's do, so it probably exaggerates differences between layers. The slab's free faces can set its gap. The melt's height is fixed by an assumed volume for each oxide, which the added thickness mostly repeats.", "note": "This is one small glass. Its step scatters from glass to glass by 0.6 to 1.2 V, depending on the layer, so only the mean of many is a prediction. A state's shares are of its weight inside VASP's PAW spheres, and another division would give other shares.", "zero_of_the_shifts": "The blank only adds HfO₂ to HfO₂, which should shift nothing, yet its vacuum step lies 0.21 ± 0.05 V from that of the stack with no layer, for an unknown cause. So the zero of these shifts is unsure by about that much, and those from the blank were mostly more negative than the measured ones.", "threshold_shift_of_all_cells_V": {"mean": -0.266, "standard_error": 0.08, "cells": 127, "mean_from_the_stack_with_no_layer": -0.051}, "r2SCAN": {"vacuum_step_hafnia_less_silica_eV": -1.583, "slab_gap_eV": 3.84, "highest_filled_state_shares": {"Si": 0.0, "O": 0.93, "Hf": 0.04, "Gd": 0.03}, "lowest_empty_state_shares": {"Si": 0.0, "O": 0.14, "Hf": 0.82, "Gd": 0.04}, "threshold_shift_V": 0.024, "largest_force_left_eV_per_angstrom": 0.059, "dopants": {"Gd": {"effective_coordination_number": 5.86, "oxygen_bond_angstrom": 2.321, "share_of_its_oxygens_on_Si": 0.52, "share_of_its_oxygens_on_Hf": 0.71}}, "Si_O_Si_bridges": 41, "oxygens_on_one_Si": 14, "O_O_bonds": 0}, "structure_from_the_learned_potentials": {"cell_angstrom": [10.5, 10.5, 28.0], "elements": "Si O Si O Si O Si Si O O O Si O Si O O O Si O O O O Si O Si O O O O Si O O O O O O Si Si Si Si Si O O O O O Si O O O O O O O O O Si O O O Si Si O O O Si O Si O O Si Si O O Hf Hf O O Hf O Hf O O O O Hf Hf O Hf O Hf O O Hf O O O O O Hf O Hf O O O O Hf O O O O Hf O O Hf O O Hf Hf O O Hf O Hf Hf O Hf O O O Hf O O O Hf O O O O O O Hf Hf O O Gd Gd O O O Gd O O Gd", "tags": "0101000011111101111111011001100100101110100001111000001000010100110100101212211221211221122211122111212111112212111122111222121212212212221212221111111111", "positions_angstrom": [[3.743, 9.258, 7.318], [6.015, 2.498, 10.92], [0.996, 9.025, 6.476], [3.555, 4.894, 14.337], [5.669, 6.847, 7.484], [3.729, 0.395, 7.531], [1.188, 6.043, 6.157], [9.689, 3.949, 5.925], [7.931, 6.736, 13.768], [2.222, 8.362, 13.048], [1.324, 5.441, 12.432], [8.739, 1.268, 9.406], [1.401, 7.211, 10.178], [0.615, 6.127, 11.117], [6.398, 7.084, 8.909], [5.712, 3.468, 13.24], [3.93, 7.839, 15.359], [5.612, 4.35, 17.982], [0.246, 4.897, 10.086], [7.971, 8.693, 12.063], [6.741, 10.408, 17.39], [2.048, 0.359, 13.052], [3.985, 4.706, 6.278], [8.2, 0.698, 12.878], [2.505, 1.914, 13.304], [5.349, 4.508, 5.352], [6.988, 3.467, 7.186], [8.867, 10.435, 10.34], [9.166, 8.57, 15.275], [10.188, 5.199, 8.591], [9.614, 4.097, 7.552], [10.353, 9.679, 12.435], [8.946, 6.193, 8.875], [3.477, 3.138, 6.516], [3.53, 2.3, 12.11], [4.702, 2.614, 8.598], [8.858, 10.045, 11.916], [7.827, 7.68, 15.108], [4.838, 3.197, 11.91], [4.295, 1.884, 7.214], [5.522, 3.524, 9.675], [2.595, 9.152, 6.168], [4.532, 5.652, 7.528], [8.241, 4.316, 5.22], [0.747, 9.041, 8.087], [4.493, 4.294, 10.726], [0.509, 4.35, 13.44], [7.48, 6.218, 11.179], [9.86, 6.904, 11.78], [8.18, 1.117, 6.182], [0.695, 7.567, 5.809], [9.844, 1.242, 8.191], [0.072, 10.287, 5.988], [0.232, 5.026, 5.339], [1.721, 9.681, 10.624], [2.716, 5.594, 5.753], [6.854, 4.629, 6.034], [5.634, 1.477, 6.401], [7.288, 1.22, 8.592], [8.842, 2.524, 10.378], [9.772, 1.103, 6.54], [8.328, 7.125, 12.238], [5.046, 8.304, 6.981], [3.22, 8.6, 8.711], [6.743, 4.545, 9.378], [7.442, 6.017, 9.569], [6.85, 6.189, 6.544], [1.725, 8.615, 9.387], [0.929, 5.877, 7.768], [10.278, 2.436, 5.741], [1.455, 9.523, 12.234], [7.044, 1.832, 7.096], [2.361, 6.017, 16.733], [3.014, 3.05, 20.767], [5.27, 1.264, 17.254], [1.765, 6.541, 22.354], [5.869, 4.796, 22.778], [6.944, 5.075, 18.629], [2.689, 10.053, 18.563], [0.619, 4.792, 22.78], [1.766, 3.044, 22.354], [9.989, 6.534, 17.231], [8.264, 3.043, 20.768], [4.095, 8.136, 18.912], [4.337, 4.745, 18.976], [9.677, 8.292, 21.25], [7.016, 3.044, 22.354], [1.653, 4.762, 18.794], [0.088, 8.486, 16.863], [0.621, 8.292, 22.774], [4.428, 8.296, 21.249], [5.543, 10.045, 20.964], [3.999, 2.873, 17.067], [2.668, 2.934, 18.608], [4.151, 1.208, 19.106], [0.621, 1.294, 22.777], [8.263, 6.547, 20.767], [9.117, 1.406, 18.992], [9.438, 3.375, 17.1], [2.534, 6.574, 14.713], [3.062, 4.797, 22.726], [8.302, 6.628, 18.489], [0.291, 6.54, 20.964], [6.077, 1.802, 15.514], [1.573, 8.246, 18.455], [9.482, 4.136, 13.051], [8.107, 9.835, 18.752], [9.461, 8.304, 19.103], [0.294, 3.044, 20.964], [3.012, 10.043, 20.766], [7.448, 6.913, 16.508], [9.678, 4.792, 21.251], [9.413, 4.891, 19.193], [6.324, 2.823, 18.214], [0.54, 4.77, 16.966], [1.409, 10.284, 16.82], [8.313, 1.297, 22.725], [1.764, 10.042, 22.351], [4.668, 3.485, 15.108], [9.362, 10.098, 17.246], [1.428, 2.925, 16.958], [9.678, 1.294, 21.25], [5.87, 1.294, 22.779], [7.014, 6.545, 22.353], [8.28, 3.301, 18.695], [3.063, 8.294, 22.724], [2.696, 6.598, 18.638], [3.062, 1.296, 22.719], [6.952, 8.171, 18.728], [8.31, 4.795, 22.722], [4.428, 4.795, 21.25], [5.502, 4.787, 16.446], [8.313, 8.295, 22.726], [8.262, 10.046, 20.768], [0.02, 1.419, 17.137], [5.542, 3.044, 20.965], [3.013, 6.544, 20.767], [5.871, 8.297, 22.777], [1.563, 1.238, 18.896], [0.289, 10.043, 20.964], [9.775, 1.32, 15.378], [4.43, 1.294, 21.248], [7.016, 10.044, 22.355], [5.542, 6.546, 20.963], [4.031, 10.138, 16.949], [7.968, 0.234, 15.198], [5.541, 8.297, 16.932], [6.661, 8.836, 15.039], [1.286, 8.09, 15.399], [0.756, 5.06, 14.909], [7.991, 2.847, 12.273], [1.266, 2.917, 13.323], [3.344, 1.818, 14.677], [2.741, 9.723, 15.061]]}, "structure_after_r2SCAN": {"cell_angstrom": [10.5, 10.5, 28.0], "elements": "Si O Si O Si O Si Si O O O Si O Si O O O Si O O O O Si O Si O O O O Si O O O O O O Si Si Si Si Si O O O O O Si O O O O O O O O O Si O O O Si Si O O O Si O Si O O Si Si O O Hf Hf O O Hf O Hf O O O O Hf Hf O Hf O Hf O O Hf O O O O O Hf O Hf O O O O Hf O O O O Hf O O Hf O O Hf Hf O O Hf O Hf Hf O Hf O O O Hf O O O Hf O O O O O O Hf Hf O O Gd Gd O O O Gd O O Gd", "tags": "0101000011111101111111011001100100101110100001111000001000010100110100101212211221211221122211122111212111112212111122111222121212212212221212221111111111", "positions_angstrom": [[3.743, 9.258, 7.318], [5.965, 2.554, 10.888], [0.996, 9.025, 6.476], [3.487, 4.95, 14.224], [5.669, 6.847, 7.484], [3.729, 0.395, 7.531], [1.188, 6.043, 6.157], [9.689, 3.949, 5.925], [7.972, 6.734, 13.708], [2.217, 8.442, 12.942], [1.334, 5.518, 12.414], [8.735, 1.27, 9.391], [1.428, 7.234, 10.158], [0.628, 6.162, 11.081], [6.398, 7.084, 8.909], [5.66, 3.61, 13.148], [3.929, 7.879, 15.202], [5.653, 4.451, 17.824], [0.271, 4.907, 10.079], [7.964, 8.694, 12.009], [6.746, 10.522, 17.249], [2.026, 0.46, 12.922], [3.985, 4.706, 6.278], [8.176, 0.72, 12.786], [2.464, 2.012, 13.206], [5.349, 4.508, 5.352], [6.988, 3.467, 7.186], [8.862, 10.415, 10.278], [9.191, 8.62, 15.167], [10.188, 5.199, 8.591], [9.614, 4.097, 7.552], [10.334, 9.722, 12.386], [8.946, 6.193, 8.875], [3.477, 3.138, 6.516], [3.46, 2.445, 12.006], [4.702, 2.614, 8.598], [8.838, 10.051, 11.853], [7.859, 7.722, 15.003], [4.785, 3.317, 11.83], [4.295, 1.884, 7.214], [5.524, 3.566, 9.623], [2.595, 9.152, 6.168], [4.532, 5.652, 7.528], [8.241, 4.316, 5.22], [0.747, 9.041, 8.087], [4.494, 4.399, 10.624], [0.481, 4.432, 13.397], [7.474, 6.198, 11.16], [9.862, 6.95, 11.698], [8.18, 1.117, 6.182], [0.695, 7.567, 5.809], [9.844, 1.242, 8.191], [0.072, 10.287, 5.988], [0.232, 5.026, 5.339], [1.688, 9.744, 10.549], [2.716, 5.594, 5.753], [6.854, 4.629, 6.034], [5.634, 1.477, 6.401], [7.288, 1.22, 8.592], [8.837, 2.524, 10.367], [9.772, 1.103, 6.54], [8.335, 7.129, 12.18], [5.046, 8.304, 6.981], [3.22, 8.6, 8.711], [6.776, 4.544, 9.334], [7.445, 6.016, 9.551], [6.85, 6.189, 6.544], [1.726, 8.632, 9.368], [0.929, 5.877, 7.768], [10.278, 2.436, 5.741], [1.428, 9.604, 12.151], [7.044, 1.832, 7.096], [2.342, 6.11, 16.604], [3.042, 3.154, 20.569], [5.273, 1.354, 17.085], [1.794, 6.645, 22.155], [5.897, 4.9, 22.579], [6.989, 5.164, 18.465], [2.706, 10.165, 18.399], [0.647, 4.896, 22.582], [1.794, 3.148, 22.155], [10.02, 6.661, 17.109], [8.292, 3.147, 20.569], [4.112, 8.235, 18.77], [4.376, 4.832, 18.812], [9.706, 8.396, 21.051], [7.044, 3.148, 22.156], [1.693, 4.879, 18.671], [0.108, 8.601, 16.729], [0.65, 8.396, 22.575], [4.456, 8.4, 21.051], [5.571, 10.149, 20.766], [4.003, 2.96, 16.908], [2.692, 3.044, 18.447], [4.184, 1.315, 18.929], [0.649, 1.398, 22.578], [8.291, 6.651, 20.568], [9.154, 1.51, 18.821], [9.436, 3.452, 16.922], [2.504, 6.653, 14.584], [3.09, 4.901, 22.527], [8.334, 6.728, 18.332], [0.32, 6.644, 20.766], [6.07, 1.898, 15.355], [1.606, 8.367, 18.302], [9.465, 4.258, 12.96], [8.133, 9.942, 18.575], [9.492, 8.426, 18.921], [0.322, 3.148, 20.765], [3.04, 10.147, 20.567], [7.48, 6.958, 16.398], [9.707, 4.896, 21.052], [9.462, 4.969, 18.986], [6.35, 2.919, 18.021], [0.518, 4.876, 16.904], [1.423, 10.385, 16.682], [8.341, 1.401, 22.527], [1.793, 10.146, 22.152], [4.644, 3.595, 14.983], [9.374, 10.217, 17.072], [1.426, 3.053, 16.846], [9.707, 1.398, 21.051], [5.898, 1.398, 22.58], [7.042, 6.649, 22.154], [8.296, 3.388, 18.512], [3.091, 8.398, 22.526], [2.703, 6.715, 18.477], [3.09, 1.4, 22.52], [7.005, 8.274, 18.57], [8.338, 4.899, 22.524], [4.456, 4.899, 21.052], [5.505, 4.896, 16.292], [8.342, 8.399, 22.527], [8.29, 10.15, 20.57], [0.045, 1.527, 16.964], [5.57, 3.148, 20.767], [3.041, 6.648, 20.568], [5.899, 8.401, 22.578], [1.604, 1.344, 18.734], [0.318, 10.147, 20.765], [9.827, 1.414, 15.207], [4.458, 1.398, 21.05], [7.044, 10.148, 22.156], [5.57, 6.65, 20.764], [4.05, 10.224, 16.801], [7.971, 0.31, 15.082], [5.54, 8.352, 16.786], [6.69, 8.868, 14.895], [1.305, 8.173, 15.286], [0.71, 5.148, 14.853], [7.957, 2.907, 12.255], [1.21, 2.989, 13.275], [3.341, 1.91, 14.554], [2.77, 9.811, 14.906]]}, "run_times": ["melt and quench of 2 cells with the learned potential PET-MAD, 64 runs (154 atoms): 1,945 to 4,539 s each on 4 vCPUs (AMD EPYC, Intel Xeon).", "r²SCAN relaxation in VASP, 128 runs (154 atoms): 628 to 22,147 s each on 16 vCPUs (AMD EPYC, Intel Xeon).", "HSE06 single point in VASP, 4 runs (154 atoms): 990 to 1,889 s each on 16 vCPUs (AMD EPYC)."]}